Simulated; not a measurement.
{"formula": "La4RhPd3", "space_group": "Pmm2", "property": "optical response and colour of a metal", "method": {"name": "r²SCAN", "program": "dft", "known_error": "In our tests on 21 metals, its reflectance near 633 nm missed the measured one by 4 percentage points in the median, but by 19 to 28 in copper, TiN and AuAl₂, and in an earlier test by 38 in VN."}, "notes": ["The spectrum is that of independent particles, without local fields or spin–orbit coupling. The free electrons' damping isn't calculated, but taken as 0.1 eV. The transitions between bands are smeared by 0.1 eV, and their lifetimes, which would smooth peaks and dips, are left out.", "A reflectance is a flat surface's at normal incidence, and the colour is that of its mirror reflection in daylight. They and ε are means over polarisations. The film is free-standing and has that mean ε, and the sunlight is AM1.5G. The sphere is far smaller than the wavelength, and a value for a range is a mean over photon energy.", "r²SCAN misplaces the f levels of La, so the transitions from or to them are unreliable.", "The lowest plasmon is taken as the first energy at which ε₁ rises through zero with an ε₂ under 2, or under 5 if that zero is sharp. The strongest peak of energy loss can lie far higher. Over 8 eV ε₁ often grazes zero, so the plasmon can be many eV wide, and another zero could have counted. Its energy hasn't been tested against measurement."], "values": {"unscreened_plasma_energy_of_free_electrons_eV": 4.19, "least_unscreened_plasma_energy_over_polarisations_eV": 3.49, "polarisation_of_plasmon_and_onset": "along b", "lowest_plasmon_eV": 10.68, "interband_onset_eV": null, "reflectance_percent": {"450 nm": 44, "550 nm": 50, "633 nm": 52, "650 nm": 53}, "permittivity_at_633_nm": {"ε1": 0.48, "ε2": 19}, "interband_ε2": {"0.5 eV": 35, "0.75 eV": 21, "1 eV": 18, "1.25 eV": 17, "1.5 eV": 19, "2 eV": 18, "3 eV": 14, "5 eV": 8.1}, "colour_CIELAB": {"L*": 76, "a*": 0, "b*": 5, "C*": 5}, "sunlight_absorbed_by_an_opaque_piece_percent": 46, "daylight_through_a_10_nm_film_percent": 27, "width_of_hyperbolic_range_eV": 0.0, "absorption_of_a_small_sphere_in_water_um2_per_um3": {"400 to 700 nm": 16, "700 to 1350 nm": 6.7}, "mean_interband_ε2_from_800_to_2500_nm": 20}, "structure": {"cell": {"a": 3.972, "b": 4.604, "c": 10.972}, "sites": [["La", "1a", 0, 0, 0], ["La", "1b", 0, 0.5, 0.2801], ["La", "1c", 0.5, 0, 0.5213], ["La", "1d", 0.5, 0.5, 0.7847], ["Rh", "1a", 0, 0, 0.7481], ["Pd", "1b", 0, 0.5, 0.5618], ["Pd", "1c", 0.5, 0, 0.2343], ["Pd", "1d", 0.5, 0.5, 0.0629]], "relaxed_in": "r²SCAN", "starting_structure": "a calculated one from the Alexandria database"}, "ground_state": {"method": "r²SCAN", "program": "dft", "energy_above_hull_meV_per_atom": 3, "magnetic_order": "none"}, "notes_on_the_results": {"notes": ["The free electrons' plasma energy is 4.19 eV (4.3 along a, 4.7 along b and 3.5 along c). The plasmon is given for light polarised along b, where the crystal conducts best. That polarisation's ε₁ first rises through zero at 1.98 eV, but with an ε₂ of 14 that is too damped to count as a plasmon. The lowest zero that is sharp, or has little loss, is the plasmon at 10.68 eV.", "For light polarised along b, the ε₂ of the transitions between bands is already over 1 at 0.3 eV, the lowest energy that is looked at, so no onset is given. A clear window, in which it stays under 1 just above the plasmon, is looked for only where the plasmon lies under 5 eV.", "At 633 nm, by axis, ε is 0.55 + 19i along a, −0.20 + 14i along b and 1.1 + 24i along c. Depending on the polarisation, it reflects 53% along a, 48% along b and 56% along c, a contrast of 8 points.", "The absorption of a small sphere of it in water has no strong, clear peak between 0.5 and 5 eV, but rises to 66 μm² per μm³ by 5 eV. The sphere's plasmon needs ε₁ near −3.5 and a small ε₂.", "From 1.07 eV to 1.97 eV, ε₁ is negative for one polarisation and positive for another, and that is the widest of several such stretches. But to count as hyperbolic it has to be larger in size than ε₂ in both, and no such range is 0.05 eV wide. Within that stretch it comes nearest at 1.17 eV, where ε is 1.1 + 20i along a, −6.0 + 19i along b and 4.3 + 14i along c."]}, "run_times": {"this_property": ["r²SCAN single point with independent-particle optics (8 atoms, 288 k-points, 144-point k-mesh for the optics, 184 bands, k·p interpolation between the k-points): 2.8 min on 4 vCPUs (AMD EPYC)."]}}